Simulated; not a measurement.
{"formula": "CaPt3Sn2", "space_group": "P6/mmm", "property": "Mössbauer parameters", "of": {"nucleus": "119Sn"}, "method": {"name": "r²SCAN", "program": "dft", "known_error": "In our tests its isomer shifts missed 27 measured ones by 0.12 mm/s on average, and its splittings were typically a quarter off, and too large for tin(II)."}, "notes": ["The parameters are for atoms at rest. Velocities are for the γ ray of 23.87 keV. The splitting has the sign of eQVzz, for the excited level's tabulated quadrupole moment Q of −132 mb (Stone, IAEA, INDC(NDS)-0833, 2021).", "The isomer shift is against CaSnO₃ or SnO₂, from the density at the nucleus by a straight line that is fitted to the measured shifts of 27 sites. How well it ranks similar crystals hasn't been tested.", "Spin–orbit coupling is left out, which can move the gradients at and beside Pt and Sn. In our tests it moved some heavy elements' by next to nothing, and Bi's in Bi₂Se₃ by over half."], "structure": {"cell": {"a": 5.77, "c": 4.264}, "sites": [["Ca", "1a", 0, 0, 0], ["Pt", "3g", 0.5, 0, 0.5], ["Sn", "2c", "1/3", "2/3", 0]], "relaxed_in": "r²SCAN", "starting_structure": "a calculated one from the Alexandria database"}, "values": {"sites": {"Sn": {"isomer_shift_mm_per_s": 1.48, "quadrupole_splitting_mm_per_s": 1.25, "Vzz_1e21_V_per_m2": -15.0, "asymmetry": 0, "Vzz_axis": "along c"}}}, "ground_state": {"method": "r²SCAN", "program": "dft", "energy_above_hull_meV_per_atom": 169, "magnetic_order": "none"}, "notes_on_the_results": {"notes": ["By Löwdin's projections, Sn's valence shell holds 1.36 s and 2.89 p electrons, of which the p orbital along the axis of Vzz holds 1.05 electrons, and the two across it 0.92 each on average. These counts move charge from anions to cations, so they compare only between sites with like neighbours, and to about 0.03 electron. In our tests an imbalance of under 0.2 electron followed the gradient poorly. In a few test crystals an s electron was worth about +3.6 mm/s of shift, and a p electron −0.4."]}, "run_times": {"this_property": ["r²SCAN single point with electric field gradients, 2 runs (6 atoms): 17 s (1,815 k-points) and 29 s (3,724 k-points) on 4 vCPUs (Intel Xeon).", "r²SCAN single point (6 atoms, 972 k-points): 23 s on 4 vCPUs (Intel Xeon).", "Together these used 4.6 vCPU-minutes."]}}